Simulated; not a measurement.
{"series": "Permittivity and gap: anatase TiO₂ with n times 2 Nd for Ti and 1 O vacancy, in the lowest arrangement found, stress-free", "what_changes": "the share", "about": "These values are gathered from the members' own records, and the series may have further members that aren't given here. A pair of members is compared in the methods that have both. The methods disagree on it if two put it in opposite orders, each by more than any stated margin, and it's otherwise too close to tell if one is within that margin. Signs are counted likewise. A percentage is null where the mean size is within the margin. Agreement between methods doesn't show that they're right.", "quantities": [{"quantity": "1000 over the mean static permittivity", "methods_and_checks": [{"for": ["n = 0"], "about": "DFT in VASP at 0 K, in small ordered cells, from structures that the learned potential PET-MAD proposed. Each functional has its own relaxations. A ferroelectric cell's permittivity is that of one frozen domain. So a dopant or strain that makes it more polar can lower it here, and yet raise it at room temperature, by bringing the Curie point nearer. No such permittivity has a check against measurements. Of the checks against measurements that bear on such cells, r²SCAN+rVV10 passed 1 and missed 2, as the members' records say."}, {"for": ["n = 1 in 16 formula units, Ti₁₄Nd₂O₃₁", "n = 1 in 12 formula units, Ti₁₀Nd₂O₂₃", "n = 1 in 8 formula units, Ti₆Nd₂O₁₅"], "about": "DFT in VASP at 0 K, in small ordered cells, from structures that the learned potential PET-MAD proposed. Each functional has its own relaxations. A ferroelectric cell's permittivity is that of one frozen domain. So a dopant or strain that makes it more polar can lower it here, and yet raise it at room temperature, by bringing the Curie point nearer. No such permittivity has a check against measurements. Of the checks against measurements that bear on such cells, r²SCAN+rVV10 passed 1 and missed 3, as the members' records say. It missed the check of changes with doping and alloying. A doped cell is one arrangement in one shape of cell, either of which can decide the sign of a change."}], "members": [{"member": "n = 0", "r²SCAN+rVV10": 21.0, "PBEsol": 19.3, "LDA": 22.4}, {"member": "n = 1 in 16 formula units, Ti₁₄Nd₂O₃₁", "note": "Its own record lists a doubt.", "r²SCAN+rVV10": 23.7, "PBEsol": 23.0, "LDA": 18.0}, {"member": "n = 1 in 12 formula units, Ti₁₀Nd₂O₂₃", "note": "By formal charges, its ions' shifts give a polarisation in µC/cm² of 12.9 in r²SCAN+rVV10, 13.4 in PBEsol and 12.1 in the LDA. The anatase cell ends in another form in PBEsol than in the LDA, so their values are for different structures, in which some distances differ by about 0.6 Å or more, even at one volume. Its own record lists a doubt.", "r²SCAN+rVV10": 39.2, "PBEsol": 35.6, "LDA": 41.4}, {"member": "n = 1 in 8 formula units, Ti₆Nd₂O₁₅", "note": "Its own record lists a doubt.", "r²SCAN+rVV10": 54.2, "PBEsol": 53.2, "LDA": 54.8}], "agreement": {"margin": 0.6, "all methods": {"on_each_member's_sign": {"agree": 4, "disagree": 0}, "on_each_pair's_order": {"agree": 5, "disagree": 1}}, "PBEsol against r²SCAN+rVV10": {"on_each_member's_sign": {"agree": 4, "disagree": 0}, "on_each_pair's_order": {"agree": 6, "disagree": 0}, "mean_difference": -1.75, "mean_absolute_difference_as_percent_of_the_mean_size": 5.1, "mean_absolute_difference_in_changes_between_members_as_percent_of_their_mean_size": 8.2}, "LDA against r²SCAN+rVV10": {"on_each_member's_sign": {"agree": 4, "disagree": 0}, "on_each_pair's_order": {"agree": 5, "disagree": 1}, "mean_difference": -0.375, "mean_absolute_difference_as_percent_of_the_mean_size": 7.2, "mean_absolute_difference_in_changes_between_members_as_percent_of_their_mean_size": 21.3}}}, {"quantity": "the permittivity between fields of ±1 MV/cm along the most polarisable axis", "methods_and_checks": [{"for": ["n = 0"], "about": "DFT in VASP at 0 K, in small ordered cells, from structures that the learned potential PET-MAD proposed. Each functional has its own relaxations. Of the checks against measurements that bear on such cells, r²SCAN+rVV10 passed none and missed 1, as the members' records say."}, {"for": ["n = 1 in 16 formula units, Ti₁₄Nd₂O₃₁", "n = 1 in 12 formula units, Ti₁₀Nd₂O₂₃", "n = 1 in 8 formula units, Ti₆Nd₂O₁₅"], "about": "DFT in VASP at 0 K, in small ordered cells, from structures that the learned potential PET-MAD proposed. Each functional has its own relaxations. Of the checks against measurements that bear on such cells, r²SCAN+rVV10 passed none and missed 1, as the members' records say. A doped cell is one arrangement in one shape of cell, either of which can decide the sign of a change."}], "members": [{"member": "n = 0", "r²SCAN+rVV10": 57.3, "PBEsol": 62.6, "LDA": 53.1}, {"member": "n = 1 in 16 formula units, Ti₁₄Nd₂O₃₁", "note": "The field switches it in r²SCAN+rVV10 and PBEsol. Its own record lists a doubt.", "r²SCAN+rVV10": 81.7, "PBEsol": 88.6, "LDA": 67.4}, {"member": "n = 1 in 12 formula units, Ti₁₀Nd₂O₂₃", "note": "The anatase cell ends in another form in PBEsol than in the LDA, so their values are for different structures, in which some distances differ by about 0.6 Å or more, even at one volume. Its own record lists a doubt.", "r²SCAN+rVV10": 29.6, "PBEsol": 35.3, "LDA": 27.0}, {"member": "n = 1 in 8 formula units, Ti₆Nd₂O₁₅", "note": "Its own record lists a doubt.", "r²SCAN+rVV10": 23.7, "PBEsol": 25.0, "LDA": 21.1}], "agreement": {"margin": 2.0, "all methods": {"on_each_member's_sign": {"agree": 4, "disagree": 0}, "on_each_pair's_order": {"agree": 6, "disagree": 0}}, "PBEsol against r²SCAN+rVV10": {"on_each_member's_sign": {"agree": 4, "disagree": 0}, "on_each_pair's_order": {"agree": 6, "disagree": 0}, "mean_difference": 4.8, "mean_absolute_difference_as_percent_of_the_mean_size": 10.0, "mean_absolute_difference_in_changes_between_members_as_percent_of_their_mean_size": 8.5}, "LDA against r²SCAN+rVV10": {"on_each_member's_sign": {"agree": 4, "disagree": 0}, "on_each_pair's_order": {"agree": 6, "disagree": 0}, "mean_difference": -5.92, "mean_absolute_difference_as_percent_of_the_mean_size": 12.3, "mean_absolute_difference_in_changes_between_members_as_percent_of_their_mean_size": 18.2}}}, {"quantity": "the gap, in eV", "methods_and_checks": [{"for": ["n = 0"], "about": "DFT in VASP at 0 K, in small ordered cells, from structures that the learned potential PET-MAD proposed. Each functional has its own relaxations, but for the hybrids and any G₀W₀, which are on the r²SCAN+rVV10 structures. Of the checks against measurements that bear on such cells, HSE06 passed 1 and missed none, as the members' records say."}, {"for": ["n = 1 in 16 formula units, Ti₁₄Nd₂O₃₁", "n = 1 in 12 formula units, Ti₁₀Nd₂O₂₃", "n = 1 in 8 formula units, Ti₆Nd₂O₁₅"], "about": "DFT in VASP at 0 K, in small ordered cells, from structures that the learned potential PET-MAD proposed. Each functional has its own relaxations, but for the hybrids and any G₀W₀, which are on the r²SCAN+rVV10 structures. Of the checks against measurements that bear on such cells, HSE06 passed 1 and missed none, as the members' records say. A doped cell is one arrangement in one shape of cell, either of which can decide the sign of a change."}], "members": [{"member": "n = 0", "r²SCAN+rVV10": 2.55, "PBEsol": 2.14, "LDA": 2.11, "HSE06": 3.69, "dielectric-dependent hybrid": 3.5, "G₀W₀": 3.91}, {"member": "n = 1 in 16 formula units, Ti₁₄Nd₂O₃₁", "note": "Its own record lists a doubt.", "r²SCAN+rVV10": 2.54, "PBEsol": 2.16, "LDA": 2.1, "HSE06": 3.68, "dielectric-dependent hybrid": 3.64}, {"member": "n = 1 in 12 formula units, Ti₁₀Nd₂O₂₃", "note": "The anatase cell ends in another form in PBEsol than in the LDA, so their values are for different structures, in which some distances differ by about 0.6 Å or more, even at one volume. Its own record lists a doubt.", "r²SCAN+rVV10": 3.31, "PBEsol": 2.91, "LDA": 2.88, "HSE06": 4.55, "dielectric-dependent hybrid": 4.62}, {"member": "n = 1 in 8 formula units, Ti₆Nd₂O₁₅", "note": "Its own record lists a doubt.", "r²SCAN+rVV10": 2.96, "PBEsol": 2.68, "LDA": 2.63, "HSE06": 4.12, "dielectric-dependent hybrid": 4.4}], "agreement": {"margin": 0.02, "all methods": {"on_each_member's_sign": {"agree": 4, "disagree": 0}, "on_each_pair's_order": {"agree": 5, "disagree": 0, "too_close_to_tell": 1}}, "PBEsol against r²SCAN+rVV10": {"on_each_member's_sign": {"agree": 4, "disagree": 0}, "on_each_pair's_order": {"agree": 5, "disagree": 0, "too_close_to_tell": 1}, "mean_difference": -0.367, "mean_absolute_difference_as_percent_of_the_mean_size": 12.9, "mean_absolute_difference_in_changes_between_members_as_percent_of_their_mean_size": 15.1}, "LDA against r²SCAN+rVV10": {"on_each_member's_sign": {"agree": 4, "disagree": 0}, "on_each_pair's_order": {"agree": 5, "disagree": 0, "too_close_to_tell": 1}, "mean_difference": -0.41, "mean_absolute_difference_as_percent_of_the_mean_size": 14.4, "mean_absolute_difference_in_changes_between_members_as_percent_of_their_mean_size": 12.5}, "HSE06 against r²SCAN+rVV10": {"on_each_member's_sign": {"agree": 4, "disagree": 0}, "on_each_pair's_order": {"agree": 5, "disagree": 0, "too_close_to_tell": 1}, "mean_difference": 1.17, "mean_absolute_difference_as_percent_of_the_mean_size": 41.2, "mean_absolute_difference_in_changes_between_members_as_percent_of_their_mean_size": 11.8}, "dielectric-dependent hybrid against r²SCAN+rVV10": {"on_each_member's_sign": {"agree": 4, "disagree": 0}, "on_each_pair's_order": {"agree": 5, "disagree": 0, "too_close_to_tell": 1}, "mean_difference": 1.2, "mean_absolute_difference_as_percent_of_the_mean_size": 42.3, "mean_absolute_difference_in_changes_between_members_as_percent_of_their_mean_size": 61.8}}}]}